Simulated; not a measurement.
{"formula": "La2AgSn2", "space_group": "C2/m", "property": "surface energy and work function", "of": {"face": "(0 0 1)", "termination": "Sn, with Ag at 0.83 Å beneath it as cut"}, "method": {"name": "r²SCAN on a slab", "program": "dft", "known_error": "In our r²SCAN tests on four faces of Fe and Ni, work functions were 0.25 to 1.0 eV too low, and Fe's mean surface energy matched measurement; other magnets' are untested."}, "notes": ["The slab was started in the crystal's magnetic order, and no other was tried at the face.", "The surface stress is rough: in our test on one face of a metal, it went from 0.8 to 1.9 N/m with the mesh and the thickness.", "The slab is bare and stoichiometric. A learned potential (PET-OMat) chose its cut and starting positions, from which r²SCAN relaxed it. A reconstruction may have been missed, and no other thickness was tried.", "The values leave out spin–orbit coupling.", "The remaining notes are on the crystal's structure and ground state.", "r²SCAN can give a metal moments that are too large, or that the real one lacks, and can choose the wrong order."], "caution": "The crystal's structure or ground state is in some doubt; see the notes after the results.", "structure": {"cell": {"a": 11.737, "b": 4.807, "c": 11.521, "beta": 117.92}, "sites": [["La", "4i", 0.0138, 0, 0.3322], ["La", "4i", 0.1859, 0, 0.1014], ["Ag", "4i", 0.2774, 0, 0.6497], ["Sn", "4i", 0.3583, 0, 0.4319], ["Sn", "4i", 0.4808, 0, 0.1189]], "relaxed_in": "r²SCAN", "starting_structure": "a calculated one from the Alexandria database", "slab": {"atoms": 20, "thickness_A": 20.4, "surface_cell": {"a": 4.81, "b": 6.34, "gamma": 67.7}}}, "values": {"surface_energy_J_per_m2": 0.83, "work_function_eV": 3.77, "tensile_surface_stress_averaged_over_directions_N_per_m": 1.4, "outer_atoms_move_out_from_slab_middle_A": {"Sn": -0.27}}, "ground_state": {"method": "r²SCAN", "program": "dft", "energy_above_hull_meV_per_atom": 34, "magnetic_order": "antiferromagnetic", "kind_of_order_is_decided_in_this_method": false}, "notes_on_the_results": {"notes": ["The cut breaks 14.2 La–Sn (3.40 Å), 7.1 Ag–Sn (3.07 Å), 7.1 La–Ag (3.51 Å), 3.5 La–La (4.03 Å) and 3.5 Sn–Sn (2.94 Å) bonds per nm², for the two new faces together.", "Another cut of this face gives 0.84 J/m².", "The remaining notes are on the crystal's structure and ground state.", "The magnetic order is undecided, since the lowest states are too close to rank with confidence."]}, "run_times": {"this_property": ["The learned potential PET-OMat, first guess at the structure, which DFT may not use (20 atoms): 8 s on 4 vCPUs (Intel Xeon).", "The learned potential PET-OMat, screening and relaxations of candidate slabs, 5 runs: from 9 s (at most 96 atoms) to 3.2 min (at most 96 atoms, 12 faces) on 16 vCPUs (AMD EPYC), summing to 5.7 min.", "r²SCAN relaxation in a fixed cell, 3 runs (spin-polarised, cell with vacuum): from 95 s (20 atoms, 64 k-points, 6 steps) to 2.8 min (20 atoms, 64 k-points, 5 steps) on 16 vCPUs, summing to 6.4 min.", "r²SCAN relaxation in a fixed cell (100 atoms, 8 k-points, spin-polarised, cell with vacuum, 6 steps): 7.1 min on 32 vCPUs (Intel Xeon).", "r²SCAN single point, 7 runs (spin-polarised): from 71 s (20 atoms, 432 k-points) to 7.0 min (100 atoms, 15 k-points, cell with vacuum) on 16 vCPUs, summing to 23 min.", "Together these used 13 vCPU-hours.", "These runs were for 4 cuts of its faces together."]}}